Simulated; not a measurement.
{"formula": "MgZnSe2", "space_group": "Pmn2_1", "property": "point defect", "of": {"defect": "interstitial H"}, "method": {"name": "DD-RSH-CAM supercell at one k-point, with the atoms held where r²SCAN+rVV10 left them after a search in PBEsol, and corrected for its size", "program": "VASP 6.6.1, with our DFT code for the band gap and the permittivities, and pydefect 0.10.1 for the correction", "known_error": "Hydrogen's levels were 0.13 eV from measured ones on average in eight semiconductors, though in wide gaps it came out deep where a shallow state is also seen."}, "notes": ["Charges from +1 to −1 were calculated, in a supercell of 48 atoms whose images lie 9.8 Å apart. There, at one mean-value k-point, away from Γ, VASP relaxed twelve defect structures with PBEsol, and then, with r²SCAN+rVV10, the best at each charge that the defect held. A relaxation stops, often at its first step in the second functional, once it is predicted to gain under 4 meV more in the first or 8 meV in the second, and that gain is counted. One that runs out of steps may have up to 50 meV left. The size correction (after Kumagai and Oba) uses a static permittivity of 7.6 to 8.2 by axis.", "Only its likeliest places were calculated, so a lower one may have been missed. Only the nearest neighbours are listed, so longer bonds may be left out.", "The remaining notes are on the crystal's structure and ground state.", "The gap in r²SCAN+rVV10 is typically 20 to 30% too narrow, by our tests."], "caution": "Some of these results are doubtful; see the notes after them.", "values": {"host_band_gap_eV": 3.81, "stable_charges": [1, -1], "transition_levels": [{"charges": "+1/-1", "above_valence_band_eV": 2.16, "below_conduction_band_eV": 1.66}]}, "structure": {"cell": {"a": 4.079, "b": 7.131, "c": 6.657}, "sites": [["Mg", "2a", 0, 0.0864, 0], ["Zn", "2a", 0, 0.4209, 0.499], ["Se", "2a", 0, 0.0958, 0.6168], ["Se", "2a", 0, 0.4262, 0.129]], "relaxed_in": "r²SCAN+rVV10", "starting_structure": "a calculated one from the Alexandria database"}, "ground_state": {"method": "r²SCAN+rVV10", "program": "our DFT code", "energy_above_hull_meV_per_atom": 27, "magnetic_order": "none"}, "notes_on_the_results": {"notes": ["VASP then ran DD-RSH-CAM on three of the defect's structures and on the perfect cell, with the atoms held. Those are the states that were stable in r²SCAN or might become so, and the hybrid hasn't tested any other charge. The valence-band top is the perfect cell's highest level, moved by r²SCAN's step from its k-point to the true top, and the gap of 3.8 eV is DD-RSH-CAM's by our DFT code. DD-RSH-CAM's share of exact exchange falls from 100% at short range to 19% at long range, which is the inverse of the crystal's electronic permittivity, and is half way between at 0.4 Å.", "As the Fermi level rises through the gap, the defect's charge goes from +1 to −1. (+1/−1) lies 2.16 eV above the valence-band top and 1.66 eV below the conduction-band bottom. It takes more than one electron at once (negative U), and there the charge 0 lies 0.68 eV higher.", "Counting from the valence-band top, the study from r²SCAN+rVV10's energies, in HSE06's gap of 3.0 eV, has (+1/−1) at 1.61 eV. That puts (+1/−1) 1.40 eV below HSE06's conduction-band bottom.", "At a charge of +1, it has 1 Se at 1.48 Å. At a charge of −1, it has 1 Zn at 1.72 Å and 2 Mg at 2.05 Å, and one Zn atom has moved 0.8 Å towards it.", "Another form of this crystal is 3 meV per atom lower, so this one may be unstable to a distortion that this supercell can't hold."]}, "run_times": {"this_property": ["Our DFT code, r²SCAN DFPT permittivity and Born charges with their ground state (8 atoms, 90 k-points, further k-points of its own for the field's response): 33 s on 16 vCPUs (AMD EPYC).", "Our DFT code, RPA@r²SCAN dielectric matrix at one q-point with its ground state (8 atoms, 2 k-points, 808 empty bands, 150 eV screening cutoff): 12 s on 16 vCPUs (AMD EPYC).", "Our DFT code, DD-RSH-CAM single point (8 atoms, 54 k-points): 55 s on 16 vCPUs (AMD EPYC).", "Our DFT code, r²SCAN single point, 2 runs (8 atoms): 9 s (54 k-points) and 15 s (192 k-points) on 4 vCPUs (AMD EPYC).", "Our DFT code, r²SCAN single point with band energies, 3 runs (8 atoms): from 8 s (54 k-points, bands at 4 k-points) to 15 s (108 k-points, bands at 4 k-points) on 4 vCPUs (AMD EPYC), summing to 37 s.", "Our DFT code, HSE06 single point (8 atoms, 54 k-points): 28 s on 16 vCPUs (AMD EPYC).", "Our DFT code, r²SCAN DFPT Γ-point phonons, permittivity and Born charges with their ground state (8 atoms, 90 k-points, further k-points of its own for the field's response): 63 s on 16 vCPUs (AMD EPYC).", "pydefect, finite-size charge corrections, 14 runs: 2 to 3 s each on 4 vCPUs (AMD EPYC), summing to 31 s.", "Its runs, timed or not, include those on the perfect crystal, and the semilocal search for the defect's structures."]}}